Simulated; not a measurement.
{"formula": "Fe2Pd3", "space_group": "Cmcm", "property": "relaxed structure and formation energy", "method": {"name": "r²SCAN", "program": "dft", "known_error": "On magnetic metals in our tests, it missed measured formation enthalpies by 0.08 eV per atom and volumes by 2% on average. Its competing phases and elements may have used one too. Put on one zero, their energies agreed within 0.13 meV per atom in nine of ten, but about one magnetic run in fifty ended in another state."}, "notes": ["A learned potential took the relaxation's first steps, and DFT finished it. No distortion of lower symmetry was looked for, except any that an order of spins or orbitals brings, so the crystal may be unstable against one.", "The hull is built from a list of measured and predicted phases of these elements, in the same method. Most of those were relaxed by a learned potential and then loosely by DFT, which in a few left the potential's cell as it was.", "In our tests the cohesive energies of 22 transition metals missed by 0.4 eV per atom on average, and a compound carries its elements' errors in proportion.", "The states at the Fermi level are averaged over about 0.1 eV.", "A label such as Pd1 counts that element's sites, in the structure's order.", "The formation energy is relative to ferromagnetic bcc Fe and fcc Pd (ferromagnetic in r²SCAN, unlike the real metal; the moments lower it by about 10 meV per atom).", "Our list of phases has no other structure of this formula, so none was compared.", "r²SCAN puts the magnetic metals Cr, Fe and Co too low in energy beside many of their compounds, so one that has been made can seem unstable, most of all where that element is among its competing phases. In our tests, the formation energies of CoSb, Co₂P, Zr₂Co, HfCo₂, FeGe, FeSi and Cr₃Si lay about 0.1 to 0.2 eV per atom above measured ones, but those of Pt's alloys with Cr or Fe (CrPt₃, FePt, FePt₃ and Fe₃Pt) lay about as far below.", "r²SCAN can give a metal moments that are too large, or that the real one lacks, and can choose the wrong order."], "structure": {"cell": {"a": 14.095, "b": 4.524, "c": 4.443}, "sites": [["Fe", "8g", 0.1031, 0.2101, 0.25], ["Pd", "4c", 0, 0.7051, 0.25], ["Pd", "8g", 0.1937, 0.7061, 0.25]], "relaxed_in": "r²SCAN", "before_relaxation": {"source": "a calculated one from the Alexandria database", "space_group": "Cmcm", "cell": {"a": 13.767, "b": 4.671, "c": 4.431}, "sites": [["Fe", "8g", 0.1, 0.1788, 0.25], ["Pd", "4c", 0, 0.6872, 0.25], ["Pd", "8g", 0.1963, 0.6808, 0.25]]}}, "values": {"formation_energy_eV_per_atom": -0.114, "energy_above_hull_meV_per_atom": 32, "cohesive_energy_eV_per_atom": 4.44, "band_gap_eV": 0.0, "states_at_fermi_level_per_eV_per_atom": 0.52, "unenhanced_sommerfeld_coefficient_mJ_per_K2_per_mol_of_atoms": 1.23, "density_g_per_cm3": 10.1, "volume_Å3_per_atom": 14.17, "magnetic_order": "ferromagnetic", "kind_of_order_is_decided_in_this_method": true, "net_moment_μB_per_formula_unit": 7.55, "dimensions_of_bonding": 3, "is_polar": false, "nearest_neighbours_Å": {"Fe–Pd": 2.58}, "neighbours": {"Fe": "9 Pd at 2.58 to 2.86 Å and 3 Fe (1 at 2.91 and 2 at 2.92 Å) [anticuboctahedron]", "Pd1": "8 Fe (2 at 2.67, 4 at 2.68 and 2 at 2.71 Å) and 4 Pd (2 at 2.73 and 2 at 2.89 Å) [anticuboctahedron]", "Pd2": "5 Fe at 2.58 to 2.86 Å and 7 Pd (1 at 2.73, 4 at 2.76 and 2 at 2.90 Å) [anticuboctahedron]"}, "lowest_mixture_of_other_formulas": [{"formula": "FePd2", "space_group": "I4/mmm", "share_of_atoms": 0.84, "formation_energy_eV_per_atom": -0.161, "structure_is_from": "Alexandria"}, {"formula": "Fe3Pd", "space_group": "P4/nmm", "share_of_atoms": 0.16, "formation_energy_eV_per_atom": -0.07, "structure_is_from": "our own calculations"}], "energy_above_that_mixture_meV_per_atom": 32}, "repeats": [{"of": "relaxation and ground state", "report": ["It gave no result. It was stopped before it finished."], "run_times": {"this_calculation": ["The learned potential PET-OMat, finite-difference Hessian to precondition DFT's relaxation, 8 runs: from 8 s (10 atoms) to 11 s (20 atoms) on 4 vCPUs, summing to 81 s."]}}], "notes_on_the_results": {"notes": ["The relaxed crystal is itself among the listed phases, one from Alexandria."]}, "run_times": {"relaxation_and_ground_state": ["The learned potential PET-OMat, first guess at the structure, which DFT may not use (10 atoms): 10 s on 4 vCPUs (AMD EPYC).", "r²SCAN single point, 5 runs (10 atoms): from 10 s (288 k-points, light settings) to 31 s (288 k-points, spin-polarised, light settings) on 4 vCPUs (AMD EPYC), summing to 1.8 min.", "r²SCAN single point, 15 runs (spin-polarised): from 11 s (10 atoms, 288 k-points, light settings) to 32 s (20 atoms, 288 k-points) on 16 vCPUs (AMD EPYC), summing to 4.2 min.", "r²SCAN relaxation, 7 runs (spin-polarised): from 19 s (10 atoms, 270 k-points, 7 steps) to 88 s (20 atoms, 140 k-points, 16 steps) on 16 vCPUs (AMD EPYC), summing to 6.1 min.", "r²SCAN single point (10 atoms, 288 k-points, spin-polarised, light settings): 46 s on 4 vCPUs (AMD EPYC).", "r²SCAN single point with band energies (10 atoms, 648 k-points, bands at 261 k-points, spin-polarised): 32 s on 16 vCPUs (AMD EPYC).", "Together these used 3.1 vCPU-hours."]}}